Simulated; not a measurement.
{"formula": "Ta2AlC", "space_group": "P6_3/mmc", "property": "the optical frequencies, with the atoms that move in each", "method": {"name": "lattice dynamics at Γ, starting from the crystal as relaxed in revTPSS", "program": "VASP 6.6.1", "run_in": "revTPSS", "as_run": ["VASP calculated the vibrations at Γ from displacements in revTPSS, for the relaxed crystal."], "in_general": "The harmonic frequencies at the zone centre of the primitive cell are calculated in the ground state's own method and magnetic order, for a metal or an insulator. They leave out the longitudinal shift, anharmonicity and the rest of the zone, so they can't show that a crystal is stable. Against 15 or more crystals' measurements, r²SCAN's and HSE06's highest frequency was typically 2 or 3% off, more if soft. Our DFT code gives the force constants, or VASP the forces on displaced atoms, from which our own scripts take them. The scripts impose the crystal's symmetry and the acoustic sum rule, and find the modes."}, "notes": ["VASP calculated the vibrations at Γ from displacements in revTPSS, for the relaxed crystal."], "values": {"lowest_optical_vibration_at_Γ_in_cm⁻¹": 65, "highest_vibration_at_Γ_without_the_longitudinal_shift_in_cm⁻¹": 685}, "structure": {"cell": {"a": 3.067, "c": 13.882}, "sites": [["Ta", "4f", "1/3", "2/3", 0.5901], ["Al", "2c", "1/3", "2/3", 0.25], ["C", "2a", 0, 0, 0]], "relaxed_in": "revTPSS", "starting_structure": "a calculated one from the Materials Project"}, "notes_on_the_results": {"notes": ["Optical vibrations at Γ in cm⁻¹, each with the element that has the largest share of its kinetic energy: 65 (×2, 97% Ta), 96 (97% Ta), 119 (×2, 88% Ta), 136 (×2, 100% Ta), 168 (94% Ta), 191 (×2, 93% Al), 192 (×2, 88% Al), 196 (100% Ta), 341 (94% Al), 357 (93% Al), 662 (97% C), 664 (97% C), 685 (×2, 97% C), 685 (×2, 97% C).", "Each element's frequency in cm⁻¹, if one of its atoms moved in every primitive cell, all in step, with the other atoms held, as a root mean square over sites and directions: Ta 146, Al 247 and C 668. That leaves out the forces between an atom and its own copies, the nearest 3.1 Å away, so an atom that moved alone could be far faster. The root mean square of all the frequencies at Γ, with the three acoustic ones as zero, is 371 cm⁻¹."]}, "run_times": {"this_calculation": ["VASP, revTPSS forces in one displaced cell for Γ phonons, 5 runs (8 atoms, 1,024 k-points): 2.8 to 7.2 min each on 16 vCPUs, summing to 27 min."]}}